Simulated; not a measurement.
{"formula": "C16H12N2S3", "space_group": "P-1", "property": "effective masses", "method": {"name": "r²SCAN+rVV10 without spin–orbit coupling or phonons, as the bare bands' conductivity masses, averaged over each edge's carriers at 300 K", "program": "The DFT code and BoltzTraP2 26.3.1"}, "notes": ["A carrier's mass is the harmonic mean over directions.", "The distance to the next band is the least at one k-point, among the states within 0.1 eV of the edge.", "A density-of-states mass gives the effective density of states at 300 K, and can lie under the conductivity mass where a band isn't parabolic.", "Values are capped at 50 mₑ. A heavier mass is only rough, and the interpolation's noise can make it far too light.", "Coordinates of k are in the reciprocal axes of the conventional cell.", "The remaining notes are on the crystal's structure and ground state.", "In a crystal of molecules, the gap in r²SCAN+rVV10 was typically 35 to 45% narrower than by G₀W₀ in our tests."], "values": {"electron_mass_mₑ": 12, "electron_masses_by_direction_mₑ": {"at 10° from [101]": 6.1, "at 14° from the normal to the ac plane": 15, "at 17° from the normal to the bc plane": "over 50"}, "electron_density_of_states_mass_mₑ": 11, "effective_density_of_conduction_states_at_300_K_per_cm3": 9.4e+20, "conduction_bottom_at": "near k = (−0.29, 0.39, 0.39)", "distance_to_the_next_conduction_band_eV": 0.0, "hole_mass_mₑ": 9.5, "hole_masses_by_direction_mₑ": {"at 8° from [1−10]": 4.8, "at 21° from [110]": 11, "at 2° from the normal to the ab plane": "over 50"}, "hole_density_of_states_mass_mₑ": 5.6, "effective_density_of_valence_states_at_300_K_per_cm3": 3.3e+20, "valence_top_at": "zone-boundary point k = (0, 0.5, 0)", "distance_to_the_next_valence_band_eV": 0.05}, "structure": {"cell": {"a": 6.327, "b": 7.81, "c": 15.27, "alpha": 77.96, "beta": 88.98, "gamma": 74.43}, "sites": [["C", "2i", 0.0216, 0.2097, 0.0171], ["C", "2i", 0.0281, 0.2871, 0.0912], ["C", "2i", 0.0768, 0.6179, 0.7849], ["C", "2i", 0.0958, 0.2019, 0.4181], ["C", "2i", 0.1953, 0.1973, 0.96], ["C", "2i", 0.2097, 0.3516, 0.1062], ["C", "2i", 0.2199, 0.5742, 0.7095], ["C", "2i", 0.2438, 0.1865, 0.4953], ["C", "2i", 0.282, 0.8431, 0.2658], ["C", "2i", 0.2997, 0.7685, 0.3571], ["C", "2i", 0.3758, 0.2595, 0.9764], ["C", "2i", 0.3768, 0.1183, 0.6343], ["C", "2i", 0.386, 0.3359, 0.05], ["C", "2i", 0.397, 0.0452, 0.7265], ["C", "2i", 0.4325, 0.9341, 0.2244], ["C", "2i", 0.4708, 0.7887, 0.4065], ["H", "2i", 0.0098, 0.889, 0.5642], ["H", "2i", 0.1182, 0.8392, 0.9946], ["H", "2i", 0.1491, 0.8303, 0.226], ["H", "2i", 0.1896, 0.169, 0.3601], ["H", "2i", 0.1923, 0.1381, 0.9019], ["H", "2i", 0.1826, 0.6988, 0.3885], ["H", "2i", 0.2828, 0.9717, 0.758], ["H", "2i", 0.3165, 0.6727, 0.6927], ["H", "2i", 0.3352, 0.4389, 0.7297], ["H", "2i", 0.4139, 0.9912, 0.1531], ["H", "2i", 0.51, 0.2476, 0.9309], ["H", "2i", 0.4715, 0.6215, 0.9354], ["N", "2i", 0.1291, 0.6953, 0.8452], ["N", "2i", 0.218, 0.1077, 0.5768], ["S", "2i", 0.0724, 0.5626, 0.6119], ["S", "2i", 0.1744, 0.438, 0.2025], ["S", "2i", 0.4636, 0.2849, 0.48]], "relaxed_in": "r²SCAN+rVV10", "starting_structure": "a measured one from the Crystallography Open Database"}, "ground_state": {"method": "r²SCAN+rVV10", "program": "dft", "energy_above_hull_meV_per_atom": 194, "magnetic_order": "none"}, "notes_on_the_results": {"notes": ["Electrons, whose edge lies at a point near k = (−0.29, 0.39, 0.39): 6.08 mₑ at 10° from [101], 14.8 at 14° from the normal to the ac plane and 65 at 17° from the normal to the bc plane, with a harmonic mean of 12.1. Their density-of-states mass, with all bands and valleys, is 11.2 mₑ. At the edge's own wavevector, the next band lies 0.21 eV higher. Among the states within 0.1 eV of the edge, that vertical distance falls to zero.", "Holes, whose edge lies at the zone-boundary point k = (0, 0.5, 0): 4.80 mₑ at 8° from [1−10], 11.0 at 21° from [110] and 62 at 2° from the normal to the ab plane, with a harmonic mean of 9.52. Their density-of-states mass, with all bands and valleys, is 5.58 mₑ. At the edge's own wavevector, the next band lies 0.25 eV lower. Among the states within 0.1 eV of the edge, that vertical distance falls to about 0.05 eV."], "on_the_method": {"known_error": "We have no test on crystals of molecules or on bands as narrow as its electrons' and holes', whose masses depend strongly on the functional, and whose real carriers often hop as small polarons."}}, "run_times": {"this_property": ["r²SCAN+rVV10 single point with band energies, 6 runs (66 atoms, 18 k-points): from 13 s (bands at 1 k-point) to 75 s (bands at 320 k-points) on 16 vCPUs, summing to 3.8 min.", "BoltzTraP2, band interpolation and Boltzmann transport (66 atoms, 10 bands, 317 irreducible k-points): 5 s on 4 vCPUs (AMD EPYC).", "Together these used 61 vCPU-minutes."]}}